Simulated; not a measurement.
{"formula": "Sr4SnO6", "space_group": "R-3c", "property": "electronic permittivity and Born charges", "method": {"name": "HSE06 perturbation theory, with the ions held, on the structure from r²SCAN", "program": "dft", "known_error": "In our tests of HSE06 on 19 crystals without moments, the electronic permittivity was typically 2% from the measured one, and at worst 35% too low."}, "notes": ["The indices and the reflectance, at normal incidence, hold well below the gap and above the vibrations, and the polarisability is by Clausius and Mossotti's relation. A single permittivity is a mean over directions, and the single index and the reflectance follow from the mean electronic permittivity. The principal indices are listed lowest first, and the birefringence is their spread.", "Tensors have x along a and y in the plane of a and b, and a Born tensor is that of the atom at its site's listed position, with a row for each direction of the field. An element's sites are numbered in the structure's order.", "The structure's stability wasn't tested in HSE06.", "The values leave out spin–orbit coupling.", "The remaining notes are on the crystal's structure and ground state.", "The gap in r²SCAN is typically 20 to 30% too narrow, by our tests."], "values": {"electronic_permittivity": 3.48, "refractive_index": 1.86, "principal_refractive_indices": [1.853, 1.853, 1.888], "birefringence": 0.035, "reflectance_below_the_gap": 0.091, "electronic_polarisability_Å3_per_formula_unit": 18.4, "electronic_permittivity_tensor": [[3.43, 0, 0], [0, 3.43, 0], [0, 0, 3.57]], "born_charges_e": [{"site": "Sr1", "mean": 2.38, "tensor": [[1.93, 0, 0], [0, 1.93, 0], [0, 0, 3.26]]}, {"site": "Sr2", "mean": 2.47, "tensor": [[2.41, 0, 0], [0, 2.65, 0.3], [0, 0.24, 2.36]]}, {"site": "Sn", "mean": 3.77, "tensor": [[3.66, 0, 0], [0, 3.66, 0], [0, 0, 3.97]]}, {"site": "O", "mean": -2.26, "tensor": [[-2.03, 0.2, -0.15], [0.17, -2.37, 0.25], [-0.1, 0.17, -2.38]]}]}, "structure": {"cell": {"a": 9.895, "c": 12.044}, "sites": [["Sr", "6a", 0, 0, 0.25], ["Sr", "18e", 0.3597, 0, 0.25], ["Sn", "6b", 0, 0, 0], ["O", "36f", 0.0275, 0.1851, 0.3987]], "relaxed_in": "r²SCAN", "starting_structure": "a calculated one from the Alexandria database"}, "ground_state": {"method": "r²SCAN", "program": "dft", "energy_above_hull_meV_per_atom": 25, "magnetic_order": "none"}, "run_times": {"this_property": ["HSE06 single point (22 atoms, 3×3×3 k-mesh): 21 s on 16 vCPUs (AMD EPYC).", "HSE06 DFPT permittivity and Born charges with their ground state (22 atoms, 3×3×3 k-mesh): 4.2 min on 32 vCPUs (AMD EPYC).", "Together these used 2.3 vCPU-hours."]}}